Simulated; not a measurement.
{"formula": "Ni5RhPt6", "space_group": "Immm", "property": "orbital make-up of the electronic states", "method": {"name": "r²SCAN, with Löwdin's projections of the states", "program": "our DFT code", "known_error": "In our tests on 61 crystals, our DFT code and VASP agreed within 0.05 eV on a centre and 1 point on a share nine times in ten, but another choice of orbitals often changes a share by 10 to 60% of itself, and typically moves a centre by 0.1 eV, or by 0.3 for an early metal's d and 0.7 for a metal's p."}, "notes": ["Our DFT code projects the states on free atoms' orbitals, made orthogonal by Löwdin's method, and our own script averages over energy, so counts and shares are approximate.", "A shell's centre is the mean energy of the middle 80% of its filled states, over all its element's atoms, and its marks are the means around their 10% and 90% points. Its count includes its share of the bonds, so a formally empty shell has one too.", "Energies are from the Fermi level, and states are counted down to −12 eV. A shell may have gaps between its marks, so its centre is a mean and needn't be a level. Weight in a distant band can pull a mark far out, and the centre too.", "Densities of states are of both spins, and are converged to about 5%, except beside narrow peaks and in dips. Those at the Fermi level are averaged over about 0.1 eV, so beside a steep edge they take in its tail.", "The rest of the states lies in shells that aren't named, such as most elements' outer s, or in no orbital, as between the atoms. Most metals' empty p shells aren't projected on, so their neighbours' counts and shares take in part of that weight.", "These states are calculated without spin–orbit coupling, which would split Pt 5d.", "The remaining notes are on the crystal's structure and ground state.", "The magnetic orders were compared without spin–orbit coupling, which is strong on Rh, and can change which is lowest.", "r²SCAN can give a metal moments that are too large, or that the real one lacks, and can choose the wrong order."], "structure": {"cell": {"a": 3.828, "b": 7.315, "c": 11.48}, "sites": [["Ni", "2a", 0, 0, 0], ["Ni", "4i", 0, 0, 0.3385], ["Ni", "4j", 0.5, 0, 0.1711], ["Rh", "2d", 0.5, 0, 0.5], ["Pt", "4h", 0, 0.2624, 0.5], ["Pt", "8l", 0, 0.2428, 0.168]], "relaxed_in": "r²SCAN", "starting_structure": "a calculated one from the Alexandria database"}, "values": {"filled_shells": {"Ni 3d": {"electrons_per_atom": 8.7, "centre_eV": -2.09, "lower_mark_eV": -4.4, "upper_mark_eV": -0.6}, "Rh 4d": {"electrons_per_atom": 8.2, "centre_eV": -2.83, "lower_mark_eV": -5.7, "upper_mark_eV": -0.5}, "Pt 5d": {"electrons_per_atom": 9.0, "centre_eV": -3.72, "lower_mark_eV": -6.0, "upper_mark_eV": -1.0}}, "states_at_the_fermi_level_per_eV_per_atom": 0.87, "mean_states_per_eV_per_atom_in_ranges_from_the_fermi_level": {"−1.5 to 0 eV": 1.57, "−0.3 to 0 eV": 1.1, "0 to 0.3 eV": 0.92, "0 to 1.5 eV": 0.66}, "shares_at_the_fermi_level_percent": {"Ni 3d": 50, "Pt 5d": 31, "Rh 4d": 10, "the rest": 9}, "states_at_the_fermi_level_per_eV_per_atom_of_its_element": {"Ni 3d": 1.04, "Rh 4d": 1.05, "Pt 5d": 0.54}}, "ground_state": {"method": "r²SCAN", "program": "our DFT code", "energy_above_hull_meV_per_atom": 8, "magnetic_order": "ferromagnetic"}, "notes_on_the_results": {"notes": ["Within 1.5 eV of the Fermi level the density of states, per eV and atom and averaged over about 0.1 eV, is highest (1.99) at −1.05 eV. Within 1.5 eV of the Fermi level it is lowest (0.24) at the upper end of that range."]}, "run_times": {"this_property": ["Our DFT code, r²SCAN single point with density of states (12 atoms, 11×11×11 k-mesh, 19×19×19 k-mesh for the density of states, spin-polarised): 9.4 min on 16 vCPUs (AMD EPYC)."]}}